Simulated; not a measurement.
{"formula": "Mg3In2", "space_group": "R-3m", "property": "Bader charges", "method": {"name": "r²SCAN, with Bader's analysis of the density", "program": "our DFT code", "known_error": "In our tests on over 100 crystals, our DFT code's and VASP's mean charges of an element differed by 0.01 e in the median, and by about 0.3 e at most, in perchlorates, where our DFT code's match a calculation with all the electrons."}, "notes": ["Sites are numbered by element in the order of the structure's list, and are given only where an element's atoms differ by 0.05 e or more.", "A Bader charge is not an oxidation state: in a salt it's usually smaller, and in an alloy it also counts how the atoms share the space.", "Our own script averages the atoms' charges, and gives any maximum of the density on a bond between two like atoms of a non-metal or metalloid to those atoms.", "Electrons between the atoms, as in an electride, count as an atom's unless the density has a maximum there."], "values": {"mean_charges_e": {"Mg": 0.91, "In": -1.37}, "charges_of_unlike_sites_e": {"Mg1": 1.38, "Mg2": 0.67}, "mean_basin_volumes_Å3": {"Mg": 13.9, "In": 37.4}}, "structure": {"cell": {"a": 3.314, "c": 36.687}, "sites": [["Mg", "3a", 0, 0, 0], ["Mg", "6c", 0, 0, 0.2009], ["In", "6c", 0, 0, 0.3992]], "relaxed_in": "r²SCAN", "starting_structure": "a calculated one from the Alexandria database"}, "ground_state": {"method": "r²SCAN", "program": "our DFT code", "energy_above_hull_meV_per_atom": 53, "magnetic_order": "none"}, "run_times": {"this_property": ["Our DFT code, r²SCAN single point with Bader charges (5 atoms, 1,024 k-points): 13 s on 4 vCPUs (AMD EPYC)."]}}